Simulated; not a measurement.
{"formula": "Ta2Ga5", "space_group": "P4/mbm", "property": "relaxed structure and formation energy", "method": {"name": "r²SCAN", "program": "dft", "known_error": "On alloys and other crystals with few anions or none in our tests, it missed measured formation enthalpies by 0.05 eV per atom and volumes by 1.5% on average. Its competing phases and elements may have used any of our builds. Put on one zero, their energies agreed within 0.13 meV per atom in nine of ten, but about one magnetic run in fifty ended in another state."}, "notes": ["A learned potential took the relaxation's first steps, and DFT finished it. No distortion of lower symmetry was looked for, except any that an order of spins or orbitals brings, so the crystal may be unstable against one.", "The values with spin–orbit coupling rest on a further run, with no atom moved. All the others leave it out.", "The hull is built from a list of measured and predicted phases of these elements, in the same method. Most of those were relaxed by a learned potential and then loosely by DFT, which in a few left the potential's cell as it was.", "In our tests the cohesive energies of 22 transition metals missed by 0.4 eV per atom on average, and a compound carries its elements' errors in proportion.", "The states at the Fermi level are averaged over about 0.1 eV.", "A label such as Ga1 counts that element's sites, in the structure's order.", "The formation energy is relative to bcc Ta and α-Ga.", "Our list of phases has no other structure of this formula, so none was compared."], "values": {"formation_energy_eV_per_atom": -0.224, "energy_above_hull_meV_per_atom": 11, "cohesive_energy_eV_per_atom": 4.53, "band_gap_eV": 0.0, "states_at_fermi_level_per_eV_per_atom": 0.33, "unenhanced_sommerfeld_coefficient_mJ_per_K2_per_mol_of_atoms": 0.78, "density_g_per_cm3": 9.96, "volume_Å3_per_atom": 16.92, "magnetic_order": "none", "formation_energy_with_spin_orbit_eV_per_atom": -0.226, "band_gap_with_spin_orbit_eV": 0.0, "states_at_fermi_level_with_spin_orbit_per_eV_per_atom": 0.35, "dimensions_of_bonding": 3, "is_polar": false, "nearest_neighbours_Å": {"Ta–Ga": 2.74, "Ga–Ga": 2.75}, "neighbours": {"Ta": "10 Ga (2 at 2.74, 4 at 2.78 and 4 at 2.81 Å) and 2 Ta at 2.78 Å", "Ga1": "4 Ta at 2.74 Å and 6 Ga (4 at 2.75 and 2 at 2.78 Å)", "Ga2": "6 Ga at 2.75 to 3.02 Å and 4 Ta (2 at 2.78 and 2 at 2.81 Å)"}, "lowest_mixture_of_other_formulas": [{"formula": "Ta5Ga13", "space_group": "Cmmm", "share_of_atoms": 0.975, "formation_energy_eV_per_atom": -0.232, "structure_is_by_analogy": true}, {"formula": "Ta3Ga2", "space_group": "P4/mbm", "share_of_atoms": 0.025, "formation_energy_eV_per_atom": -0.364, "structure_is_from": "the Materials Project"}], "energy_above_that_mixture_meV_per_atom": 11}, "structure": {"cell": {"a": 9.226, "c": 2.783}, "sites": [["Ta", "4g", 0.1807, 0.6807, 0], ["Ga", "2c", 0, 0.5, 0.5], ["Ga", "8j", 0.0599, 0.2084, 0.5]], "relaxed_in": "r²SCAN", "before_relaxation": {"source": "a calculated one, made by putting other elements into a structure from the Materials Project or the Crystallography Open Database and relaxing it with the learned potential PET-OMat", "space_group": "P4/mbm", "cell": {"a": 9.305, "c": 2.822}, "sites": [["Ta", "4g", 0.1811, 0.6811, 0], ["Ga", "2c", 0, 0.5, 0.5], ["Ga", "8j", 0.0601, 0.2091, 0.5]]}}, "notes_on_the_results": {"notes": ["The relaxed crystal is itself among the listed phases, one built by analogy with a form of V₂Ga₅.", "No moments survive from a start with parallel spins."]}, "run_times": {"relaxation_and_ground_state": ["The learned potential PET-MAD, first guess at the structure, which DFT may not use (14 atoms): 10 s on 4 vCPUs (Intel Xeon).", "r²SCAN single point, 4 runs (14 atoms): from 12 s (144 k-points, light settings) to 24 s (360 k-points) on 4 vCPUs (AMD EPYC), summing to 69 s.", "r²SCAN relaxation (14 atoms, 144 k-points, 6 steps): 12 s on 16 vCPUs (AMD EPYC).", "r²SCAN single point with band energies (14 atoms, 180 k-points, bands at 120 k-points): 14 s on 16 vCPUs (AMD EPYC).", "r²SCAN single point with density of states (14 atoms, 108 k-points, 864-point k-mesh for the density of states): 14 s on 16 vCPUs (AMD EPYC).", "r²SCAN+SOC single point with density of states (14 atoms, 108 k-points, 864-point k-mesh for the density of states): 32 s on 16 vCPUs (AMD EPYC).", "Together these used 24 vCPU-minutes."]}}